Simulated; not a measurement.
{"formula": "LiCuGa2S4", "space_group": "I-4", "property": "orbital make-up of the electronic states", "method": {"name": "r²SCAN, with Löwdin's projections of the states", "program": "our DFT code", "known_error": "In our tests on 61 crystals, our DFT code and VASP agreed within 0.05 eV on a centre and 1 point on a share nine times in ten, but another choice of orbitals often changes a share by 10 to 60% of itself, and typically moves a centre by 0.1 eV, or by 0.3 for an early metal's d and 0.7 for a metal's p."}, "notes": ["Our DFT code projects the states on free atoms' orbitals, made orthogonal by Löwdin's method, and our own script averages over energy, so counts and shares are approximate.", "A shell's centre is the mean energy of the middle 80% of its filled states, over all its element's atoms, and its marks are the means around their 10% and 90% points. Its count includes its share of the bonds, so a formally empty shell has one too.", "Energies are from the valence-band top, and states are counted down to −12 eV, or −17 for Ga 4s, Ga 4p and S 3p. A shell may have gaps between its marks, so its centre is a mean and needn't be a level. Weight in a distant band can pull a mark far out, and the centre too.", "The shares of the highest filled and the lowest empty state are means over any states that are degenerate with them. Those within 0.3 eV can differ, since a flatter band nearby can outweigh that state.", "The remaining notes are on the crystal's structure and ground state.", "r²SCAN puts Cu's and Ag's filled d levels too high, so such a compound's gap is typically 0.6 to 1.1 eV too narrow, and can close."], "caution": "Some of these results are doubtful; see the notes after them.", "structure": {"cell": {"a": 5.41, "c": 10.468}, "sites": [["Li", "2a", 0, 0, 0], ["Cu", "2c", 0, 0.5, 0.25], ["Ga", "2b", 0, 0, 0.5], ["Ga", "2d", 0, 0.5, 0.75], ["S", "8g", 0.2407, 0.2436, 0.6278]], "relaxed_in": "r²SCAN", "starting_structure": "a calculated one, made by putting other elements into a structure from the Materials Project or the Crystallography Open Database and relaxing it with the learned potential PET-OMat"}, "values": {"filled_shells": {"Cu 3d": {"electrons_per_atom": 9.8, "centre_eV": -1.17, "lower_mark_eV": -3.2, "upper_mark_eV": -0.3}, "Ga 4s": {"electrons_per_atom": 1.0, "centre_eV": -8.17, "lower_mark_eV": -14.0, "upper_mark_eV": -4.6}, "Ga 4p": {"electrons_per_atom": 1.7, "centre_eV": null, "lower_mark_eV": null, "upper_mark_eV": -2.4}, "S 3p": {"electrons_per_atom": 4.8, "centre_eV": -3.39, "lower_mark_eV": -6.0, "upper_mark_eV": -1.2}}, "shares_within_0.3_eV_of_the_valence_band_top_percent": {"Cu 3d": 58, "S 3p": 37, "Ga 4p": 1, "the rest": 3}, "shares_within_0.3_eV_of_the_conduction_band_bottom_percent": {"Ga 4s": 30, "S 3p": 19, "Cu 3d": 1, "Ga 4p": 1, "the rest": 49}, "shares_of_the_highest_filled_state_percent": {"S 3p": 49, "Cu 3d": 47, "Ga 4p": 1, "the rest": 3}, "shares_of_the_lowest_empty_state_percent": {"Ga 4s": 30, "S 3p": 14, "Cu 3d": 1, "the rest": 55}}, "ground_state": {"method": "r²SCAN", "program": "our DFT code", "energy_above_hull_meV_per_atom": 4, "magnetic_order": "none"}, "notes_on_the_results": {"notes": ["Part of Ga 4p lies far down, among the s bands, which pull its lower mark down to −13.4 eV, and can pull its centre too, which comes out at −6.71 eV, so neither is given as a value.", "The rest of the states lies in shells that aren't named, such as most elements' outer s, or in no orbital, as between the atoms. At the conduction-band bottom it is so large that the named shells are a poor description. Most metals' empty p shells aren't projected on, so their neighbours' counts and shares take in part of that weight."]}, "run_times": {"this_property": ["Our DFT code, r²SCAN single point with density of states (8 atoms, 5×5×5 k-mesh, 12×12×12 k-mesh for the density of states): 23 s on 16 vCPUs (Intel Xeon)."]}}